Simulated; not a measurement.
{"film": "amorphous In–Ga oxide (In:Ga = 2:1)", "defect": "an oxygen vacancy", "method": "Plane-wave PAW DFT in VASP 6.6.1, with the potentials In_d, Ga_d_GW, Zn, O and H, at 450 eV, in a periodic amorphous cell of about 72 metal atoms, made self-consistent at the one k-point (¼, ¼, ¼). Each run begins with a rough one in PBEsol, which in a charged cell gives a BRMIX warning, as it starts from neutral atoms. Every run is a single point at a structure that r²SCAN relaxed in our DFT code, in a cell that a learned potential had quenched. A defect's structure is a minimum from a search about one site. It needn't be the lowest there, nor its charge the stable one. The cell has one defect for about 100 O, and a uniform background cancels any charge. Its O are matched to the perfect film's by the least movement, which also names any vacant site, and a distance from the defect is from the nearest of that site and its H. r²SCAN and LAK are meta-GGAs, and HSE06 is a screened hybrid. A shift is a core electron's binding energy, as XPS sees it, less its element's mean in the perfect cell. An initial-state shift has no hole, and is that of the depth of r²SCAN's 1s level, for the metals too. A shift with the hole comes from the cost in total energy of taking an electron from one atom's O 1s, In 3d, Ga 2p or Zn 2p shell and out of the cell, while the valence electrons relax, without spin, and the atoms and the other core electrons are held. That cost less the 1s level's depth is set against its mean over eight O, or two atoms of that metal, drawn at random from the perfect cell, and the difference is added to the initial-state shift. A defect's cell is aligned with the perfect one on the levels of the half of the atoms that lie furthest from the defect. The atoms described are any hydroxyl's O, the nearest metal to any H on metal and, where electrons are trapped, the nearby metal or pair of metals whose spheres gain most s electrons in r²SCAN. Beside an H, those must also match the metals that hold the electrons in our DFT code. If that leaves no O or no metal, the most changed one is added, which is that within 4 Å whose 1s level the defect moves most, up or down. In, Ga and Zn count as bonded to O within 2.65, 2.35 and 2.5 Å, and to H within 2.45, 2.2 and 2.25, and H to O within 1.3.", "film's_making": "The film is modelled by 8 cubic, periodic and stoichiometric cells of 180 atoms, with no surface and no hydrogen of their own. A learned potential cooled each from a melt, at 10 K/ps from 1,900 to 700 K, at no pressure. r²SCAN relaxed the cells to zero pressure, though a cube keeps a shear stress of about 1 GPa, and aged them: it put a vacancy (neutral, and +2) or a proton at each O, or a hydride beside each metal atom, relaxed, undid that and relaxed again, and kept any form that was over 0.04 eV lower with no O–O or metal–metal bond. A wider search can still find lower ones. A sputtered or ALD film isn't made so, and its structure may differ.", "known_errors": "An initial-state shift can have the wrong sign beside a defect: in our first 450 or so defects, r²SCAN's hole added 0.4 to 1.0 eV at a hydroxyl, and took 0.3 to 1.0 eV from a metal with trapped electrons, 0.2 ± 0.1 from a hydride's metal and 0.1 ± 0.2 from an O beside a vacancy. Beside a charged defect that was alone, with no free carriers, the shifts would be roughly 0.2 eV higher for each positive charge and lower for each negative one, which can be 100% of them, and that isn't added. The few drawn atoms leave the zero of the shifts with a hole unsure by about 0.04 eV, or 8% of a shift of 0.5 eV. In five defects' cells, a cutoff of 600 eV or four k-points moved r²SCAN's shifts by at most 0.01 eV, or 2% of their mean size. Between gases, such shifts were within about 5% of those of PySCF with all electrons, though each metal had only two or three gases. No larger cell was tried, and no second code has repeated a film.", "lab_check": "Against hydroxyls' measured O 1s shifts in eight crystalline hydroxides and oxyhydroxides, r²SCAN's were 14% (0.16 eV) off on average, mostly too small, which passes our bar of 25%. LAK's and HSE06's were 12% off. In amorphous InGaZnO₄, ZnGa₂O₄ and ZnAl₂O₄, seven separations of O 1s from a metal's line, less the same in that metal's own oxide, were 92% (0.23 eV) off in r²SCAN, which misses that bar, though the sources themselves scatter by 0.1 to 0.3 eV. The shifts of metal–metal bonds in GaSe and InSe had the right sign and were 33% too small, but are too few for a test. No shift at a vacancy or a hydride was checked.", "series": "XPS shifts: oxygen vacancies in amorphous In–Ga oxide (In:Ga = 2:1)", "cell": {"name": "cell 1, site 125", "atoms_with_no_defect": "In48 Ga24 O108", "side_Å": 13.25, "film's_density_g/cm³": 6.44}, "charge": "0", "metals_about_the_vacant_site_in_the_perfect_film": "InGa2", "atoms_within_4_Å_of_the_defect_or_described_below,_by_their_numbers_in_this_cell,_xyz_in_Å": "the vacant site: 0.00 0.00 0.00; In 45: -0.50 1.16 -1.20; Ga 67: 0.75 0.56 1.52; O 123: -1.19 -0.86 -1.57; Ga 54: 0.30 -1.96 -1.51; O 98: 0.94 -2.71 0.01; O 162: 2.33 -0.51 1.64; O 173: -2.79 1.43 -0.64; O 168: 1.66 -1.15 -2.53; O 93: -0.06 0.15 3.26; O 178: -0.75 3.14 -0.59; Ga 57: 2.50 -2.10 0.73; In 21: -3.31 -0.56 0.00; O 74: 1.58 2.12 2.11; O 145: -1.23 2.57 1.93; O 114: 2.61 2.02 -1.35; Ga 62: 2.60 0.54 -2.44; Ga 66: -2.23 2.82 0.45; O 137: -1.26 1.40 -3.19; O 118: -2.71 -2.54 0.07; O 141: -3.26 0.54 1.92", "about_this_form": ["In r²SCAN this form's highest filled level lies 0.3 to 0.7 eV under the conduction edge. ", "The perfect film here is a lower form of the cell, to which the search for this defect led, though the drawn atoms are the first form's.", "The film doesn't go back once this defect is undone, so its changes include a lasting rearrangement."], "atoms": [{"line": "O 1s of atom 168", "is": "the most changed O within 4 Å", "neighbours_(and_how_many_O_each_metal_has)": "Ga at 1.89 Å (4 O), Ga at 1.94 Å (4 O), In at 2.39 Å (6 O)", "from_the_defect_Å": 3.24, "in_the_perfect_film": "Ga at 1.86 Å (4 O), In at 2.16 Å (6 O), In at 2.16 Å (6 O)", "moved_from_there_Å": 0.49, "initial-state_shift_in_r²SCAN_eV": 0.68, "of_which_the_change_from_the_perfect_film_eV": 0.86, "shift_with_the_hole_eV": {"r²SCAN": 0.52, "LAK": 0.56, "HSE06": 0.5}}, {"line": "In 3d of atom 45", "is": "a metal with a share of the trapped electrons", "neighbours": "O at 2.09, 2.14, 2.17 and 2.37 Å; nearest metal Ga at 2.91 Å", "from_the_defect_Å": 1.74, "in_the_perfect_film": "O at 2.06, 2.12, 2.13, 2.27, 2.45 and 2.50 Å; nearest metal Ga at 3.08 Å", "moved_from_there_Å": 0.66, "s_electrons_gained_in_r²SCAN": 0.1, "initial-state_shift_in_r²SCAN_eV": 0.38, "of_which_the_change_from_the_perfect_film_eV": -0.04, "shift_with_the_hole_eV": {"r²SCAN": -0.21, "LAK": -0.23, "HSE06": -0.25}}, {"line": "Ga 2p of atom 67", "is": "a metal with a share of the trapped electrons", "neighbours": "O at 1.86, 1.91 and 1.96 Å; nearest metal In at 3.05 Å", "from_the_defect_Å": 1.78, "in_the_perfect_film": "O at 1.83, 1.86, 1.87 and 1.92 Å; nearest metal Ga at 3.22 Å", "moved_from_there_Å": 0.14, "s_electrons_gained_in_r²SCAN": 0.1, "initial-state_shift_in_r²SCAN_eV": 0.07, "of_which_the_change_from_the_perfect_film_eV": 0.14, "shift_with_the_hole_eV": {"r²SCAN": -0.62, "LAK": -0.65, "HSE06": -0.63}}], "other_atoms_within_4_Å": {"columns": "the atom (and its neighbours), its distance from the defect in Å, its initial-state shift in r²SCAN, and the change in that from the perfect film, in eV", "rows": ["O 123 (In3Ga) 2.15 0.33 0.10", "Ga 54 (4 O, was 5 O) 2.49 0.24 0.25", "O 98 (InGa2) 2.87 -0.03 0.21", "O 162 (InGa2) 2.90 0.08 0.03", "O 173 (In3Ga) 3.20 0.30 -0.16", "O 93 (In3Ga) 3.27 0.42 -0.16", "O 178 (In2Ga) 3.28 -0.45 -0.35", "Ga 57 (4 O) 3.34 -0.26 0.07", "In 21 (6 O, was 5 O) 3.36 0.53 -0.07", "O 74 (In2Ga) 3.38 -0.41 0.04", "O 145 (In2Ga) 3.44 -0.37 -0.05", "O 114 (In2Ga) 3.57 0.45 0.18", "Ga 62 (4 O) 3.61 0.66 0.17", "Ga 66 (4 O) 3.62 -0.10 -0.18", "O 137 (In3, was In4) 3.70 -0.48 -0.27", "O 118 (In2Ga, was InGa2) 3.71 0.10 -0.53", "O 141 (In2Ga) 3.82 -0.23 -0.14"]}, "initial-state_shifts_in_r²SCAN_of_the_cell's_107_O": {"mean_change_from_the_perfect_film_of_the_13_within_4_Å_eV": -0.02, "greatest_eV": {"here": 1.05, "at_the_same_sites_in_the_perfect_film": 0.89}, "number_over_+0.8_eV": {"here": 2, "at_the_same_sites_in_the_perfect_film": 1}}, "mean_seconds_for_one_hole_on_16_vCPUs,_with_the_last_two_starting_from_r²SCAN's_orbitals": {"the start in PBEsol": 302, "r²SCAN": 447, "LAK": 711, "HSE06": 2694}, "run_times": ["r²SCAN ground state, with core levels and field gradients, in VASP, 2 runs (179 to 180 atoms): 617 to 1,116 s each on 16 vCPUs (AMD EPYC, Intel Xeon).", "single points with a core hole in r²SCAN, then LAK, then HSE06, in VASP, 3 runs (179 atoms): 3,677 to 4,670 s each on 16 vCPUs (AMD EPYC, Intel Xeon).", "LAK ground state, with core levels and field gradients, in VASP (179 atoms): 1,032 s on 16 vCPUs (Intel Xeon).", "HSE06 ground state, with core levels and field gradients, in VASP (179 atoms): 4,336 s on 16 vCPUs (AMD EPYC)."]}